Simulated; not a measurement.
{"formula": "TiVO4", "space_group": "Cm", "property": "electronic permittivity and Born charges", "method": {"name": "HSE06 perturbation theory, with the ions held, on the structure from r²SCAN+U (U = 1.4 eV on Ti and 1 eV on V), in its magnetic order", "program": "dft", "known_error": "In our tests of HSE06 on 15 magnetic insulators, beside four in which it gave no value or didn't finish, the electronic permittivity was typically 6% from the measured one, and no crystal's mean error was much over 10%, except in two compounds of Eu, whose values were 20 and 51% too high."}, "notes": ["The indices and the reflectance, at normal incidence, hold well below the gap and above the vibrations, and the polarisability is by Clausius and Mossotti's relation. A single permittivity is a mean over directions, and the single index and the reflectance follow from the mean electronic permittivity. The principal indices are listed lowest first, and the birefringence is their spread.", "Tensors have x along a and y in the plane of a and b, and a Born tensor is that of the atom at its site's listed position, with a row for each direction of the field. An element's sites are numbered in the structure's order.", "The structure's stability wasn't tested in HSE06.", "The remaining notes are on the crystal's structure and ground state.", "r²SCAN+U can choose the wrong magnetic order, or give one to a crystal that really has none.", "A U can give moments to a compound with one d electron that really has none, as it does the metal SrVO₃, and VO₂, whose ions really pair."], "caution": "Some of these results are doubtful; see the notes after them.", "structure": {"cell": {"a": 10.226, "b": 3.829, "c": 3.694, "beta": 110.49}, "sites": [["Ti", "2a", 0, 0, 0], ["V", "2a", 0.263, 0, 0.7097], ["O", "2a", 0.0526, 0, 0.5463], ["O", "2a", 0.223, 0, 0.214], ["O", "2a", 0.4612, 0, 0.9515], ["O", "2a", 0.8012, 0, 0.7953]], "relaxed_in": "r²SCAN+U (U = 1.4 eV on Ti and 1 eV on V)", "starting_structure": "a calculated one from the Materials Project"}, "values": {"electronic_permittivity": 5.42, "refractive_index": 2.33, "principal_refractive_indices": [2.193, 2.318, 2.467], "birefringence": 0.274, "reflectance_below_the_gap": 0.159, "electronic_polarisability_Å3_per_formula_unit": 9.64, "electronic_permittivity_tensor": [[4.83, 0, 0.17], [0, 5.37, 0], [0.17, 0, 6.06]], "born_charges_e": [{"site": "Ti", "mean": 5.83, "tensor": [[5.01, 0, -0.3], [0, 5.89, 0], [0.36, 0, 6.59]]}, {"site": "V", "mean": 5.26, "tensor": [[4.31, 0, 0.6], [0, 5.01, 0], [-0.02, 0, 6.47]]}, {"site": "O1", "mean": -2.94, "tensor": [[-2.82, 0, 0.85], [0, -1.02, 0], [0.82, 0, -4.99]]}, {"site": "O2", "mean": -2.78, "tensor": [[-2.14, 0, 0.07], [0, -0.96, 0], [0.34, 0, -5.24]]}, {"site": "O3", "mean": -2.81, "tensor": [[-2.28, 0, -0.67], [0, -4.64, 0], [-0.8, 0, -1.51]]}, {"site": "O4", "mean": -2.56, "tensor": [[-2.08, 0, -0.55], [0, -4.28, 0], [-0.7, 0, -1.32]]}]}, "ground_state": {"method": "r²SCAN+U", "program": "dft", "energy_above_hull_meV_per_atom": 28, "magnetic_order": "ferromagnetic"}, "notes_on_the_results": {"notes": ["Where the gap without exact exchange is narrow or closed, as it is here, HSE06's electronic permittivity can be far off.", "The remaining notes are on the crystal's structure and ground state.", "Another structure of this formula, one from Alexandria in space group C2/m, lies 23 meV per atom below the crystal."]}, "run_times": {"this_property": ["HSE06 single point (6 atoms, 120 k-points, spin-polarised): 15 min on 16 vCPUs (AMD EPYC).", "HSE06 DFPT permittivity and Born charges with their ground state (6 atoms, 120 k-points, further k-points of its own for the field's response, spin-polarised): 2.2 min on 16 vCPUs (AMD EPYC).", "Together these used 4.5 vCPU-hours."]}}